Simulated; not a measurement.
{"formula": "LaCoGaN", "space_group": "P4/nmm", "property": "plasma frequency and Fermi velocity", "method": {"name": "r²SCAN", "program": "The DFT code and BoltzTraP2 26.3.1", "known_error": "In our tests on 28 metals, its plasma frequencies missed the measured ones by 13% in the median and were mostly too high, most of all in the magnets Fe and FeSn, at 1.7 and 2.6 times the measured."}, "notes": ["BoltzTraP2 interpolated the bands from 164 irreducible k-points. The sums over the Fermi surface are at 300 K, without spin–orbit coupling. The plasma frequency is Drude's, unscreened. All electrons are taken to have one mean free path λ, which isn't calculated. Correlations that make electrons heavier are left out.", "These are the figures of the magnetic order that is given, and can change much with that order.", "The remaining notes are on the crystal's structure and ground state.", "r²SCAN puts the magnetic metals Cr, Fe and Co too low in energy beside many of their compounds, so this crystal's energy above the hull may be too high."], "caution": "The crystal's structure or ground state is in some doubt; see the notes after the results.", "structure": {"origin_choice": 2, "cell": {"a": 3.908, "c": 8.47}, "sites": [["La", "2c", 0.25, 0.25, 0.3438], ["Co", "2c", 0.25, 0.25, 0.836], ["Ga", "2a", 0.75, 0.25, 0], ["N", "2c", 0.25, 0.25, 0.6288]], "relaxed_in": "r²SCAN", "starting_structure": "a calculated one from the Alexandria database"}, "values": {"plasma_frequency_eV": 2.91, "rms_fermi_velocity_1e5_m_per_s": 3.75, "resistivity_times_mean_free_path_1e-16_ohm_m2": 23.2, "lowest_plasma_frequency_eV": 1.94, "highest_plasma_frequency_eV": 3.29, "resistivity_times_mean_free_path_along_best_axis_1e-16_ohm_m2": 18.7, "resistivity_times_mean_free_path_along_worst_axis_1e-16_ohm_m2": 44.4}, "ground_state": {"method": "r²SCAN", "program": "dft", "energy_above_hull_meV_per_atom": 69, "magnetic_order": "antiferromagnetic", "kind_of_order_is_decided_in_this_method": false}, "notes_on_the_results": {"notes": ["The plasma frequency is 3.29 eV in the ab plane and 1.94 along c, with a root mean square of 2.91. On their own k-mesh, these sums have 0.37 states per eV and atom at the Fermi level.", "The resistivity times λ is 18.7 × 10⁻¹⁶ Ω m² in the ab plane and 44.4 along c, with a harmonic mean of 23.2.", "The remaining notes are on the crystal's structure and ground state.", "The magnetic order is undecided, since the lowest states are too close to rank with confidence. Only some starts reach its moments, and DFT often gives such a metal moments that the real one lacks, so this one's may not be real."]}, "run_times": {"this_property": ["r²SCAN single point with band energies, 3 runs (8 atoms, 648 k-points, spin-polarised): from 20 s (bands at 72 k-points) to 31 s (bands at 320 k-points) on 16 vCPUs (AMD EPYC), summing to 71 s.", "BoltzTraP2, band interpolation and Boltzmann transport, 2 runs (8 atoms, 14 bands): 5 s (72 irreducible k-points) and 6 s (164 irreducible k-points) on 4 vCPUs (AMD EPYC).", "Together these used 20 vCPU-minutes."]}}